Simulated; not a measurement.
{"formula": "ZnMnTiS4", "space_group": "Imma", "property": "magnetic moments under pressure", "method": {"name": "r²SCAN, from cells of slightly less and more volume with the shape and atoms relaxed, at 0 K", "program": "dft", "known_error": "In our tests of r²SCAN on three strongly magnetic metals, the net moment's fall with pressure was within 12% of the measured one in two of them, but three times too small in YFe₂, and in 29 crystals whose d ln m/d ln V was 1 or more, another meta-GGA found no magnetic order in half, and typically differed by a factor of two in the rest."}, "notes": ["The remaining notes are on the crystal's structure and ground state.", "Without a U, r²SCAN can turn an insulating sulfide or selenide with moments into a metal, as r²SCAN did GaV₄S₈ in our tests, though most such metals had no gap in HSE06 either.", "r²SCAN can give a metal moments that are too large, or that the real one lacks, and can choose the wrong order."], "caution": "The crystal's structure or ground state is in some doubt; see the notes after the results.", "values": {"log_moment_slope_with_log_volume": 0.35, "hydrostatic_bulk_modulus_GPa": 79.3}, "structure": {"cell": {"a": 7.11, "b": 7.142, "c": 10.411}, "sites": [["Zn", "4e", 0, 0.25, 0.6142], ["Mn", "4a", 0, 0, 0], ["Ti", "4c", 0.25, 0.25, 0.25], ["S", "8h", 0, 0.0126, 0.2495], ["S", "8i", 0.2372, 0.25, 0.0158]], "relaxed_in": "r²SCAN", "starting_structure": "a calculated one from the Alexandria database"}, "ground_state": {"method": "r²SCAN", "program": "dft", "energy_above_hull_meV_per_atom": 54, "magnetic_order": "antiferromagnetic", "kind_of_order_is_decided_in_this_method": false}, "notes_on_the_results": {"notes": ["With 2% less and more volume (steps of 0.02 in ln V), and the shape and atoms relaxed, in the same magnetic order, the pressure changes by +1.66 and −1.52 GPa, which is a bulk modulus of 79.3 GPa. Each 1% of volume changes a by 0.34%, b by 0.30% and c by 0.36%.", "The integral of the spin density's size, which is 0.68 μB per atom, changes by −0.68% when squeezed and by +0.72% when stretched, so d ln m/d ln V is 0.35.", "The remaining notes are on the crystal's structure and ground state.", "The magnetic order is undecided, since the lowest states are too close to rank with confidence."]}, "run_times": {"this_property": ["r²SCAN relaxation in a fixed cell, 8 runs (14 atoms, 7×7×7 k-mesh, spin-polarised): from 31 s to 3.8 min (both of those: 3 steps) on 16 vCPUs, summing to 13 min."]}}